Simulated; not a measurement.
{"formula": "KAg3Te2", "space_group": "C2/m", "property": "relaxed structure and formation energy", "method": {"name": "r²SCAN+rVV10", "program": "dft", "known_error": "On compounds with a large volume per atom in our tests, it missed measured formation enthalpies by 0.06 eV per atom and volumes by 1.7% on average. Its competing phases and elements may have used any of our builds. Put on one zero, their energies agreed within 0.13 meV per atom in nine of ten, but about one magnetic run in fifty ended in another state."}, "notes": ["A learned potential took the relaxation's first steps, and DFT finished it. No distortion of lower symmetry was looked for, except any that an order of spins or orbitals brings, so the crystal may be unstable against one.", "The values with spin–orbit coupling rest on a further run, with no atom moved. All the others leave it out.", "The hull is built from a list of measured and predicted phases of these elements, in the same method. Most of those were relaxed by a learned potential and then loosely by DFT, which in a few left the potential's cell as it was.", "In our tests the cohesive energies of 22 transition metals missed by 0.4 eV per atom on average, and a compound carries its elements' errors in proportion.", "A label such as Ag1 counts that element's sites, in the structure's order.", "The formation energy is relative to bcc K, fcc Ag and trigonal Te.", "The relaxed crystal is itself among the listed phases, one from the Materials Project.", "r²SCAN+rVV10 puts Cu's and Ag's filled d levels too high, so such a compound's gap is typically 0.6 to 1.1 eV too narrow, and can close."], "caution": "Some of these results are doubtful; see the notes after them.", "values": {"formation_energy_eV_per_atom": -0.436, "energy_above_hull_meV_per_atom": 0, "cohesive_energy_eV_per_atom": 3.01, "band_gap_eV": 0.52, "gap_is_direct": false, "least_direct_gap_eV": 0.62, "density_g_per_cm3": 6.32, "volume_Å3_per_atom": 27.08, "magnetic_order": "none", "formation_energy_with_spin_orbit_eV_per_atom": -0.431, "band_gap_with_spin_orbit_eV": 0.46, "least_direct_gap_with_spin_orbit_eV": 0.51, "dimensions_of_bonding": 3, "is_polar": false, "nearest_neighbours_Å": {"Ag–Te": 2.74, "K–Te": 3.56}, "neighbours": {"K": "7 Te at 3.56 to 3.72 Å", "Ag1": "3 Te (2 at 2.80 and 1 at 2.85 Å) and 7 Ag at 2.91 to 3.33 Å", "Ag2": "4 Te (1 at 2.79, 1 at 2.91 and 2 at 3.17 Å) and 5 Ag (1 at 2.82, 2 at 2.91 and 2 at 3.10 Å) [AgTe₄ tetrahedron, uneven bonds, angles 91 to 122°]", "Ag3": "3 Te (1 at 2.74 and 2 at 2.94 Å) and 6 Ag at 2.82 to 3.33 Å [1 more Te at 3.45 Å]", "Te1": "6 Ag at 2.79 to 3.17 Å and 3 K (2 at 3.56 and 1 at 3.72 Å)", "Te2": "4 Ag (1 at 2.74, 2 at 2.80 and 1 at 2.91 Å) and 4 K (2 at 3.57 and 2 at 3.71 Å) [TeAg₄K₄ square antiprism]"}, "shortest_distances_of_other_pairs_Å": {"K–Ag": 3.99}, "lowest_mixture_of_other_formulas": [{"formula": "K4Ag18Te11", "space_group": "Fm-3m", "share_of_atoms": 0.786, "formation_energy_eV_per_atom": -0.348, "structure_is_from": "the Materials Project"}, {"formula": "KAgTe", "space_group": "P6_3/mmc", "share_of_atoms": 0.214, "formation_energy_eV_per_atom": -0.743, "structure_is_by_analogy": true}], "energy_above_that_mixture_meV_per_atom": -4}, "measured": ["Measured: volume 27.66 Å³/atom (diffraction)."], "structure": {"cell": {"a": 17.296, "b": 4.528, "c": 9.074, "beta": 113.85}, "sites": [["K", "4i", 0.1337, 0, 0.0481], ["Ag", "4i", 0.0618, 0, 0.414], ["Ag", "4i", 0.3078, 0, 0.5405], ["Ag", "4i", 0.4129, 0, 0.3707], ["Te", "4i", 0.206, 0, 0.7134], ["Te", "4i", 0.4806, 0, 0.7848]], "relaxed_in": "r²SCAN+rVV10", "before_relaxation": {"source": "a calculated one from the Materials Project", "space_group": "C2/m", "cell": {"a": 17.472, "b": 4.573, "c": 9.197, "beta": 113.85}, "sites": [["K", "4i", 0.134, 0, 0.0494], ["Ag", "4i", 0.0631, 0, 0.4121], ["Ag", "4i", 0.3084, 0, 0.5438], ["Ag", "4i", 0.4125, 0, 0.3731], ["Te", "4i", 0.205, 0, 0.7088], ["Te", "4i", 0.4816, 0, 0.7814]]}}, "notes_on_the_results": {"notes": ["With a gap as narrow as this crystal's, r²SCAN+rVV10 can put the wrong valley lowest, as it does in Ge.", "In a separate calculation of its elastic constants at 0 K, a strain lowered the structure's energy, so it came out mechanically unstable. These values are for it undistorted.", "Through its 3 Te, Ag1 shares edges with 2 Ag, and corners with 7 Ag (Ag–Te–Ag 60 to 108°). Through its 4 Te, Ag2 shares edges with 5 Ag, and corners with 8 Ag (Ag–Te–Ag 88 to 121°). Through its 3 Te, Ag3 shares an edge with 1 Ag, and corners with 11 Ag (Ag–Te–Ag 60 to 121°). That count leaves out K.", "Learned potentials relaxed some other structures of this formula and put them higher, and DFT didn't calculate them, so one may still be lower. Of those with another symmetry than this one, the nearest is in space group Fd-3m, and is estimated to lie about 80 meV per atom higher.", "No moments survive from a start with parallel spins.", "The band gap is indirect, from a point near k = (0.47, 0, −0.32) to Γ. At their nearest, the two edges' k-points lie 0.24 Å⁻¹ apart. The least direct gap lies at Γ. Here k is in the reciprocal axes of the conventional cell."]}, "run_times": {"relaxation_and_ground_state": ["r²SCAN+rVV10 single point, 4 runs (12 atoms): from 10 s (48 k-points) to 34 s (128 k-points) on 4 vCPUs, summing to 79 s.", "r²SCAN+rVV10 relaxation (12 atoms, 64 k-points, 5 steps): 9 s on 16 vCPUs (AMD EPYC).", "r²SCAN+rVV10 single point with band energies, 2 runs (12 atoms, 80 k-points): 8 s (bands at 11 k-points) and 10 s (bands at 113 k-points) on 16 vCPUs (AMD EPYC).", "r²SCAN+rVV10 single point with band energies (12 atoms, 80 k-points, bands at 16 k-points): 18 s on 4 vCPUs (Intel Xeon Platinum 8488C).", "r²SCAN+rVV10+SOC single point with band energies (12 atoms, 48 k-points, bands at 11 k-points): 3 s on one H100 GPU.", "Together these used 14 vCPU-minutes and 3 s of an H100."]}}